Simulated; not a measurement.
{"formula": "CeTcMnSi2", "space_group": "I-4m2", "property": "optical response and colour of a metal", "method": {"name": "r²SCAN", "program": "dft", "known_error": "In our tests on 21 metals, its reflectance near 633 nm missed the measured one by 4 percentage points in the median, but by 19 to 28 in copper, TiN and AuAl₂, and in an earlier test by 38 in VN."}, "notes": ["The spectrum is that of independent particles, without local fields or spin–orbit coupling. The free electrons' damping isn't calculated, but taken as 0.1 eV. The transitions between bands are smeared by 0.1 eV, and their lifetimes, which would smooth peaks and dips, are left out.", "A reflectance is a flat surface's at normal incidence, and the colour is that of its mirror reflection in daylight. They and ε are means over polarisations. The film is free-standing and has that mean ε, and the sunlight is AM1.5G. The sphere is far smaller than the wavelength, and a value for a range is a mean over photon energy.", "These are the figures of the magnetic order that is given, and can change much with that order. The plasma energy and colour can be far off if the moments are false. Correlation, which makes the electrons of a narrow f band heavier, is left out, so the real plasma energies are probably lower. r²SCAN misplaces the f levels of Ce, so the transitions from or to them are unreliable.", "The lowest plasmon is taken as the first energy at which ε₁ rises through zero with an ε₂ under 2, or under 5 if that zero is sharp. The strongest peak of energy loss can lie far higher. Over 8 eV ε₁ often grazes zero, so the plasmon can be many eV wide, and another zero could have counted. Its energy hasn't been tested against measurement.", "The remaining notes are on the crystal's structure and ground state.", "r²SCAN leaves the 4f electron of trivalent Ce at the Fermi level, which can make an insulator a metal. A partly filled 4f shell has several states in r²SCAN, and a calculation can end in one that is up to 0.1 eV per atom above the lowest.", "r²SCAN can give a metal moments that are too large, or that the real one lacks, and can choose the wrong order."], "values": {"unscreened_plasma_energy_of_free_electrons_eV": 2.28, "polarisation_of_plasmon_and_onset": "none, as they are those of the mean ε", "lowest_plasmon_eV": 16.61, "interband_onset_eV": null, "reflectance_percent": {"450 nm": 46, "550 nm": 52, "633 nm": 54, "650 nm": 55}, "permittivity_at_633_nm": {"ε1": 0.34, "ε2": 21}, "interband_ε2": {"0.5 eV": 42, "0.75 eV": 39, "1 eV": 41, "1.25 eV": 32, "1.5 eV": 25, "2 eV": 20, "3 eV": 11, "5 eV": 7.9}, "colour_CIELAB": {"L*": 77, "a*": -2, "b*": 6, "C*": 6}, "sunlight_absorbed_by_an_opaque_piece_percent": 46, "daylight_through_a_10_nm_film_percent": 24, "width_of_hyperbolic_range_eV": 0.0, "absorption_of_a_small_sphere_in_water_um2_per_um3": {"400 to 700 nm": 16, "700 to 1350 nm": 4.4}, "mean_interband_ε2_from_800_to_2500_nm": 36}, "structure": {"cell": {"a": 4.054, "c": 10.505}, "sites": [["Ce", "2a", 0, 0, 0], ["Tc", "2c", 0, 0.5, 0.25], ["Mn", "2d", 0, 0.5, 0.75], ["Si", "4e", 0, 0, 0.3793]], "relaxed_in": "r²SCAN", "starting_structure": "a calculated one from the Alexandria database"}, "ground_state": {"method": "r²SCAN", "program": "dft", "energy_above_hull_meV_per_atom": 0, "magnetic_order": "ferromagnetic"}, "notes_on_the_results": {"notes": ["The mean ε₁ first rises through zero at 0.26 eV, but with an ε₂ of 49 that is too damped to count as a plasmon. The lowest zero that is sharp, or has little loss, is the plasmon at 16.61 eV.", "Up to 8 eV, the mean ε₂ of the transitions between bands has a local peak of 45 at 0.9 eV. It is already over 1 at 0.3 eV, the lowest energy that is looked at, so no onset is given. A clear window, in which it stays under 1 just above the plasmon, is looked for only where the plasmon lies under 5 eV.", "At 633 nm, depending on the polarisation, it reflects 56% across c and 51% along c, a contrast of 5 points.", "The absorption of a small sphere of it in water has no strong, clear peak between 0.5 and 5 eV, but rises to 50 μm² per μm³ by 5 eV. The sphere's plasmon needs ε₁ near −3.5 and a small ε₂.", "From 6.55 eV to 6.83 eV, ε₁ is negative for one polarisation and positive for another, and that is the widest of several such stretches. But to count as hyperbolic it has to be larger in size than ε₂ in both, and no such range is 0.05 eV wide. Within that stretch it comes nearest at 6.68 eV, where ε is −0.18 + 8.1i across c and 2.6 + 9.6i along c."]}, "run_times": {"this_property": ["r²SCAN single point with independent-particle optics (5 atoms, 972 k-points, 49 empty bands, k·p interpolation between the k-points, spin-polarised): 19 min on 4 vCPUs (Intel Xeon)."]}}